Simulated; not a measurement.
{"material": "amorphous Si₅₁B₄₉ oxynitride with 26% N", "nominal_atomic_percent": {"B": 19.19, "N": 15.82, "O": 45.02, "Si": 19.98}, "how_its_cells_were_made": "The learned potential PET-MAD-S 1.6 cooled 6 melts of about 101 atoms (starting temperature 4000 to 4400 K) at 110 to 120 K/ps, with its pressure corrected to DFT's, to 45% of their starting temperature, and then to 300 K in a few ps. VASP, in r²SCAN+rVV10 without spin, then relaxed each glass's atoms and volume at 0 K. Springs kept the hot anions from pairing. So fast a quench leaves more disorder than a real glass has, and the composition may really crystallise or unmix.", "caution": "Some of these results are doubtful; see the notes after them.", "cells": 6, "density": {"method": "The volume that VASP's r²SCAN+rVV10 gave after the learned potential's quench.", "known_error": "It was 4% from the measured density (root mean square) in 45 oxide glasses and dense films.", "g_per_cm3": 2.13}, "thermal_conductivity": {"method": "Calculated by the harmonic theory of Allen and Feldman, in r²SCAN+rVV10 without spin, by our plane-wave PAW DFT code. That relaxed each cell's atoms again at its volume, to 0.003 eV/Å, and found its force constants by perturbation theory, at 500 eV and Γ. They were interpolated to 4×4×4 wavevectors, with the long-ranged forces of the Born charges. A mode's diffusivity sums its couplings to the others by the heat flux, and we gave that sum's delta function a Gaussian's standard deviation of 1.8 to 1.9 meV, which is four spacings of the lower half of the modes. The modes have Bose–Einstein statistics, and the structure is frozen at every temperature. Anharmonicity, the long free paths of sound waves, any electrons' heat and a film's interfaces are left out.", "known_error": "It usually reads low, and it failed its check on films. For about 55 bulk oxide glasses at room temperature, it gave a median 0.8 of the measured value, and 0.65 to 1.1 for eight in ten. About a quarter of those were measured as diffusivities, which we multiplied by our own heat capacities. For 19 oxide and nitride films the median was 0.8 too, but that range was 0.5 to 1.6, and it predicted the changes between one laboratory's films no better than assuming none. In–Zn and In–Ga–Zn oxides read 0.45 to 0.75, and no oxide of Hf or Zr could be checked. Other temperatures are nearly unchecked, and the cold values can be much lower still, as Si₃N₄'s was at 100 K.", "numerical_tests": "In tests on three to fourteen oxide cells each, other k-points, a higher cutoff or HSE06 moved the value at 300 K by under 2%. Twice the atoms moved Al₂O₃'s by 2%, and SiO₂'s by −1 ± 8%. VASP's force constants, with our own sum, agreed within 3% in two cells.", "at_300_k_w_per_m_k": 0.803, "its_standard_error_over_the_cells": 0.02, "by_cell_at_300_k_w_per_m_k": {"1": 0.822, "2": 0.877, "3": 0.843, "4": 0.745, "5": 0.752, "6": 0.777}, "thermal_diffusivity_at_300_k_mm2_per_s": 0.48, "by_temperature_w_per_m_k": {"100 K": 0.37, "150 K": 0.526, "200 K": 0.643, "250 K": 0.732, "300 K": 0.803, "400 K": 0.905, "500 K": 0.972, "600 K": 1.02}}, "minimum_thermal_conductivity": {"method": "Cahill and Pohl's formula, for comparison, with the speeds of sound from Voigt's averages of VASP's r²SCAN+rVV10 elastic constants. For those a learned potential proposed how the ions follow a strain.", "known_error": "For about 75 oxides and nitrides, the value at 300 K was a median 1.0 times the measured one, and 0.7 to 1.6 for eight in ten. Such cells' Young's moduli average about a fifth under the measured ones, so the speeds are probably a tenth low.", "longitudinal_and_transverse_speeds_km_per_s": [6.02, 3.45], "at_300_k_w_per_m_k": 1.1, "at_high_temperature_w_per_m_k": 1.3}, "thermodynamics": {"method": "Our harmonic sums over the same r²SCAN+rVV10 modes of our DFT code, at constant volume.", "known_error": "They weren't checked against measurements. They leave out anharmonicity, expansion, the glass transition and the configurational entropy.", "heat_capacity_j_per_g_k": {"100 K": 0.266, "150 K": 0.42, "200 K": 0.558, "250 K": 0.68, "300 K": 0.785, "400 K": 0.954, "500 K": 1.08, "600 K": 1.16}, "vibrational_entropy_at_300_k_j_per_k_and_mole_of_atoms": 12.5, "zero_point_energy_mev_per_atom": 119.0}, "vibrations": {"method": "Our sums over the same harmonic r²SCAN+rVV10 modes and Allen–Feldman diffusivities of our DFT code, with the cells pooled. A participation ratio is 1 where all atoms share a mode's energy equally.", "known_error": "They weren't checked against measurements. In four cells of various glasses, VASP's wavenumbers agreed within about 5 cm⁻¹ (root mean square). So small a cell describes the lowest band poorly, and overstates a localised mode's participation ratio.", "columns": ["per cent of the modes", "their mean diffusivity in mm²/s", "per cent of the conductivity at 300 K", "their mean participation ratio at Γ", "per cent of the infrared intensity at Γ, by the Born charges of every cell"], "by_wavenumber_per_cm": {"0 to 100": [5.4, 0.833, 17.3, 0.39, 0.0], "100 to 200": [10.0, 0.637, 23.7, 0.41, 0.1], "200 to 300": [9.8, 0.571, 19.2, 0.43, 0.4], "300 to 400": [10.4, 0.477, 15.2, 0.43, 2.0], "400 to 500": [9.8, 0.357, 9.4, 0.42, 4.4], "500 to 600": [6.8, 0.299, 4.6, 0.35, 2.8], "600 to 700": [7.8, 0.302, 4.3, 0.29, 3.3], "700 to 800": [6.4, 0.293, 2.7, 0.31, 3.9], "800 to 900": [5.8, 0.192, 1.3, 0.24, 6.5], "900 to 1000": [5.3, 0.142, 0.7, 0.18, 9.7], "1000 to 1100": [5.8, 0.159, 0.6, 0.15, 15.7], "1100 to 1200": [4.8, 0.168, 0.4, 0.16, 11.8], "1200 to 1300": [4.0, 0.227, 0.3, 0.13, 14.4], "1300 to 1400": [3.7, 0.295, 0.3, 0.14, 12.8], "1400 to 1500": [2.8, 0.302, 0.2, 0.12, 6.8], "1500 to 1600": [0.7, 0.053, 0.0, 0.05, 1.3], "1800 to 1900": [0.1, 0.018, 0.0, 0.02, 0.3], "1900 to 2000": [0.4, 0.07, 0.0, 0.03, 2.3], "2000 to 2100": [0.3, 0.046, 0.0, 0.02, 1.5]}}, "dielectric_response": {"method": "Perturbation theory in r²SCAN+rVV10 by our DFT code, on a shifted 2×2×2 mesh, with the ions' part from the harmonic modes at Γ. One soft mode can dominate that part in a cell, so these are medians over every cell.", "known_error": "These weren't themselves checked against measurements. In 356 oxide cells both constants were a median 2% above those of a method in VASP, whose static constant erred by about 25% against measured oxides. That one was 1.6 to 1.8 times too high for five of nine films with much La or Zr, and only 0.4 to 0.6 of the four highest measured constants, those of Nb₂O₅, SrTa₂O₆, LaLuO₃ and a bismuth borate.", "electronic_dielectric_constant": 2.44, "static_dielectric_constant": 4.12, "mean_born_charges_e": {"B": 2.06, "N": -1.9, "O": -1.65, "Si": 3.25}}, "notes_on_the_results": {"caution": ["In these cells, as last relaxed in r²SCAN+rVV10 by our DFT code, boron has only two neighbours within 2 Å at 14 of 116 sites. The learned potential's fast quench often leaves such atoms, which a real glass needn't have. In r²SCAN+rVV10, cells with them typically have a harmonic mode at 1,800 to 2,100 cm⁻¹, which cells without them lack."]}, "run_times": ["r²SCAN+rVV10 relaxation, perturbation theory with a field and Allen–Feldman sums in our DFT code, 6 runs (97 to 102 atoms): 338 to 606 s each on 16 vCPUs (AMD EPYC)."]}